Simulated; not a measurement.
{"formula": "HgO2", "space_group": "C2/m", "property": "band gap", "method": {"name": "HSE06, without phonons or spin–orbit coupling, but for the values that name the coupling", "program": "dft", "known_error": "In our tests on 150 semiconductors to which it gave 1 to 4 eV, HSE06 missed the measured gap by 0.3 eV on average, and was up to about 1 eV too narrow in ionic ones."}, "notes": ["HSE06's band edges were sought on its k-mesh, at points where the ground state's bands lie at or near their edges, and where its own levels pointed to a narrower gap. So a place that symmetry doesn't fix is usually taken from those bands, and is only rough.", "The change that spin–orbit coupling makes to the gap is from HSE06 made self-consistent with it.", "Coordinates of k are in the reciprocal axes of the conventional cell."], "values": {"band_gap_eV": 1.87, "gap_type": "indirect", "valence_top_at": "zone-boundary point k = (0.5, 0.5, −0.5)", "conduction_bottom_at": "near k = (0.1, 0, −0.4)", "least_direct_gap_eV": 2.79, "least_direct_gap_at": "near k = (0.07, 0.16, −0.33)", "band_gap_with_spin_orbit_eV": 1.85, "least_direct_gap_with_spin_orbit_eV": 2.79}, "structure": {"cell": {"a": 4.686, "b": 4.914, "c": 4.093, "beta": 115.04}, "sites": [["Hg", "2a", 0, 0, 0], ["O", "4i", 0.4796, 0, 0.313]], "relaxed_in": "r²SCAN+rVV10", "starting_structure": "a calculated one from the Materials Project"}, "ground_state": {"method": "r²SCAN+rVV10", "program": "dft", "energy_above_hull_meV_per_atom": 320, "band_gap_eV": 0.71, "band_gap_with_spin_orbit_eV": 0.69, "magnetic_order": "none"}, "notes_on_the_results": {"notes": ["The remaining notes are on the crystal's structure and ground state.", "Another structure of this formula, a measured one (COD 1539442) in space group Pbca, lies 18 meV per atom below the crystal."]}, "run_times": {"this_property": ["HSE06 single point with band energies (3 atoms, 384 k-points, bands at 3 k-points): 10 s on 16 vCPUs (AMD EPYC).", "HSE06 single point with band energies (3 atoms, 100 k-points, bands at 3 k-points): 3 s on 16 vCPUs (AMD EPYC).", "HSE06+SOC single point with band energies (3 atoms, 100 k-points, bands at 3 k-points): 9 s on 16 vCPUs (AMD EPYC).", "Together these used 5.9 vCPU-minutes."]}}